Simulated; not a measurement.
{"formula": "CsOsP", "space_group": "P4/nmm", "property": "relaxed structure and formation energy", "method": {"name": "r²SCAN+rVV10", "program": "our DFT code", "known_error": "On layered crystals in our tests, it missed measured formation enthalpies by 0.08 eV per atom and volumes by 1.9% on average. Its competing phases and elements may have used any of our builds. Put on one zero, their energies agreed within 0.13 meV per atom in nine of ten, but about one magnetic run in fifty ended in another state."}, "notes": ["A learned potential took the relaxation's first steps, and DFT finished it. No distortion of lower symmetry was looked for, except any that an order of spins or orbitals brings, so the crystal may be unstable against one.", "The values with spin–orbit coupling rest on a further run, with no atom moved and the spins started along c. All the others leave it out. In our tests on six compounds, our DFT code and VASP differed by 0.01 eV per atom on average in the coupling's effect on the formation energy.", "The hull is built from a list of measured and predicted phases of these elements, in the same method. Most of those were relaxed by a learned potential and then loosely by DFT, which in a few left the potential's cell as it was.", "In our tests the cohesive energies of 22 transition metals missed by 0.4 eV per atom on average, and a compound carries its elements' errors in proportion.", "The states at the Fermi level are averaged over about 0.1 eV.", "The formation energy is relative to bcc Cs, hcp Os and black P (measured enthalpies usually start from red P or else from white P, which lies higher).", "Our list of phases has no other structure of this formula, so none was compared."], "caution": "Some of these results are doubtful; see the notes after them.", "values": {"formation_energy_eV_per_atom": -0.433, "energy_above_hull_meV_per_atom": 0, "cohesive_energy_eV_per_atom": 4.74, "band_gap_eV": 0.0, "states_at_fermi_level_per_eV_per_atom": 0.38, "unenhanced_sommerfeld_coefficient_mJ_per_K2_per_mol_of_atoms": 0.9, "density_g_per_cm3": 6.06, "volume_Å3_per_atom": 32.33, "magnetic_order": "ferromagnetic", "kind_of_order_is_decided_in_this_method": false, "net_moment_μB_per_formula_unit": 0.16, "formation_energy_with_spin_orbit_eV_per_atom": -0.421, "band_gap_with_spin_orbit_eV": 0.0, "states_at_fermi_level_with_spin_orbit_per_eV_per_atom": 0.43, "dimensions_of_bonding": 2, "is_polar": false, "nearest_neighbours_Å": {"Os–P": 2.34, "Cs–P": 3.51}, "neighbours": {"Cs": "4 P at 3.51 Å [CsP₄, all to one side, with angles of 70 and 108°]", "Os": "4 P at 2.34 Å and 4 Os at 2.84 Å [OsP₄ tetrahedron, angles 105 to 118°]", "P": "4 Os at 2.34 Å and 4 Cs at 3.51 Å [POs₄Cs₄ square antiprism]"}, "shortest_distances_of_other_pairs_Å": {"Cs–Os": 3.83}, "lowest_mixture_of_other_formulas": [{"formula": "Cs5P4", "space_group": "C2/m", "share_of_atoms": 0.5, "formation_energy_eV_per_atom": -0.573, "structure_is_from": "Alexandria"}, {"formula": "CsOs2P2", "space_group": "I4/mmm", "share_of_atoms": 0.278, "formation_energy_eV_per_atom": -0.447, "structure_is_by_analogy": true}, {"formula": "Os", "share_of_atoms": 0.222}], "energy_above_that_mixture_meV_per_atom": -23}, "structure": {"origin_choice": 2, "cell": {"a": 4.013, "c": 12.048}, "sites": [["Cs", "2c", 0.25, 0.25, 0.2712], ["Os", "2a", 0.75, 0.25, 0], ["P", "2c", 0.25, 0.25, 0.9001]], "relaxed_in": "r²SCAN+rVV10", "before_relaxation": {"source": "a guess, made by putting other elements into another crystal's structure, and relaxing or resizing it with learned potentials", "space_group": "P4/nmm", "origin_choice": 2, "cell": {"a": 4.066, "c": 11.345}, "sites": [["Cs", "2c", 0.25, 0.25, 0.2824], ["Os", "2a", 0.75, 0.25, 0], ["P", "2c", 0.25, 0.25, 0.8989]]}}, "notes_on_the_results": {"notes": ["Through its 4 P, Os shares edges with 4 Os, and corners with 4 Os (Os–P–Os 118°). That count leaves out Cs.", "The strongest bonds, judged by their lengths, form layers, and the shortest contact between those is Cs–Cs at 6.20 Å.", "The magnetic order is undecided, since a rougher run with opposed spins, which are slight within the atomic spheres, ended near or below parallel spins and wasn't followed up. DFT often gives a metal weak moments that the real one lacks, so this one's may not be real."]}, "run_times": {"relaxation_and_ground_state": ["The learned potential PET-MAD, first guess at the structure, which DFT may not use (6 atoms): 16 s on 4 vCPUs (AMD EPYC).", "Our DFT code, r²SCAN+rVV10 single point, 7 runs: from 8 s (6 atoms, 144 k-points, light settings) to 35 s (6 atoms, 144 k-points, spin-polarised, light settings) on 4 vCPUs (Intel Xeon), summing to 2.0 min.", "Our DFT code, r²SCAN+rVV10 single point, 2 runs (12 atoms, 72 k-points, spin-polarised, light settings): 11 to 14 s each on 16 vCPUs (Intel Xeon).", "Our DFT code, r²SCAN+rVV10 relaxation (6 atoms, 196 k-points, 6 steps): 36 s on 4 vCPUs (Intel Xeon).", "Our DFT code, r²SCAN+rVV10 relaxation, 4 runs (6 atoms): from 7 s (432 k-points, 4 steps) to 32 s (432 k-points, spin-polarised, 6 steps) on 16 vCPUs (Intel Xeon), summing to 80 s.", "Our DFT code, r²SCAN+rVV10 single point with band energies (6 atoms, 432 k-points, bands at 115 k-points, spin-polarised): 23 s on 16 vCPUs (Intel Xeon).", "Our DFT code, r²SCAN+rVV10 single point with density of states (6 atoms, 147 k-points, 1,176-point k-mesh for the density of states, spin-polarised): 21 s on 16 vCPUs (Intel Xeon).", "Our DFT code, r²SCAN+rVV10+SOC single point with density of states (6 atoms, 147 k-points, 1,176-point k-mesh for the density of states): 40 s on 16 vCPUs (Intel Xeon).", "Together these used 62 vCPU-minutes."]}}